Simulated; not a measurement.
{"formula": "GaCrSnO6", "space_group": "P4_2nm", "property": "Bader charges", "method": {"name": "r²SCAN+U (U = 1 eV on Cr), with Bader's analysis of the density", "program": "our DFT code", "known_error": "In our tests on over 100 crystals, our DFT code's and VASP's mean charges of an element differed by 0.01 e in the median, and by about 0.3 e at most, in perchlorates, where our DFT code's match a calculation with all the electrons."}, "notes": ["A Bader charge is not an oxidation state: in a salt it's usually smaller, and in an alloy it also counts how the atoms share the space.", "Our own script averages the atoms' charges, and gives any maximum of the density on a bond between two like atoms of a non-metal or metalloid to those atoms.", "Electrons between the atoms, as in an electride, count as an atom's unless the density has a maximum there.", "The values leave out spin–orbit coupling.", "The remaining notes are on the crystal's structure and ground state.", "r²SCAN+U can choose the wrong magnetic order, or give one to a crystal that really has none."], "caution": "The crystal's structure or ground state is in some doubt; see the notes after the results.", "values": {"mean_charges_e": {"Ga": 2.05, "Cr": 2.24, "Sn": 2.61, "O": -1.15}, "mean_basin_volumes_Å3": {"Ga": 7.0, "Cr": 6.4, "Sn": 9.7, "O": 11.8}}, "structure": {"cell": {"a": 4.545, "c": 9.075}, "sites": [["Ga", "2a", 0, 0, 0], ["Cr", "2a", 0, 0, 0.3328], ["Sn", "2a", 0, 0, 0.6663], ["O", "4c", 0.1851, 0.1851, 0.1726], ["O", "4c", 0.1962, 0.1962, 0.4874], ["O", "4c", 0.2119, 0.2119, 0.8376]], "relaxed_in": "r²SCAN+U (U = 1 eV on Cr)", "starting_structure": "a calculated one from the Alexandria database"}, "ground_state": {"method": "r²SCAN+U", "program": "our DFT code", "energy_above_hull_meV_per_atom": 123, "magnetic_order": "ferromagnetic", "kind_of_order_is_decided_in_this_method": false}, "notes_on_the_results": {"notes": ["The remaining notes are on the crystal's structure and ground state.", "The magnetic order is undecided, since the lowest states are too close to rank with confidence.", "The crystal comes out as a metal with its U, which suits insulators: a U favours moments, and an order of charges or orbitals that would open a gap can be missed."]}, "run_times": {"this_property": ["Our DFT code, r²SCAN+U single point with Bader charges (18 atoms, 512 k-points, spin-polarised): 53 s on 16 vCPUs (AMD EPYC)."]}}